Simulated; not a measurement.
{"formula": "ZrOsAs", "space_group": "P-62m", "property": "orbital make-up of the electronic states", "method": {"name": "r²SCAN, with Löwdin's projections of the states", "program": "our DFT code", "known_error": "In our tests on 61 crystals, our DFT code and VASP agreed within 0.05 eV on a centre and 1 point on a share nine times in ten, but another choice of orbitals often changes a share by 10 to 60% of itself, and typically moves a centre by 0.1 eV, or by 0.3 for an early metal's d and 0.7 for a metal's p."}, "notes": ["Our DFT code projects the states on free atoms' orbitals, made orthogonal by Löwdin's method, and our own script averages over energy, so counts and shares are approximate.", "A shell's centre is the mean energy of the middle 80% of its filled states, over all its element's atoms, and its marks are the means around their 10% and 90% points. Its count includes its share of the bonds, so a formally empty shell has one too.", "Energies are from the Fermi level, and states are counted down to −12 eV, or −17 for Zr 4d, As 4s and As 4p. A shell may have gaps between its marks, so its centre is a mean and needn't be a level. Weight in a distant band can pull a mark far out, and the centre too.", "Densities of states are of both spins, and are converged to about 5%, except beside narrow peaks and in dips. Those at the Fermi level are averaged over about 0.1 eV, so beside a steep edge they take in its tail.", "The rest of the states lies in shells that aren't named, such as most elements' outer s, or in no orbital, as between the atoms. Most metals' empty p shells aren't projected on, so their neighbours' counts and shares take in part of that weight.", "These states are calculated without spin–orbit coupling, which would split Os 5d."], "values": {"filled_shells": {"Zr 4d": {"electrons_per_atom": 3.2, "centre_eV": -3.08, "lower_mark_eV": -7.7, "upper_mark_eV": -0.6}, "Os 5d": {"electrons_per_atom": 7.1, "centre_eV": -2.91, "lower_mark_eV": -5.8, "upper_mark_eV": -1.0}, "As 4s": {"electrons_per_atom": 1.5, "centre_eV": -12.96, "lower_mark_eV": -13.6, "upper_mark_eV": -9.3}, "As 4p": {"electrons_per_atom": 3.6, "centre_eV": -5.29, "lower_mark_eV": -7.2, "upper_mark_eV": -2.3}}, "states_at_the_fermi_level_per_eV_per_atom": 0.7, "mean_states_per_eV_per_atom_in_ranges_from_the_fermi_level": {"−1.5 to 0 eV": 0.57, "−0.3 to 0 eV": 0.57, "0 to 0.3 eV": 0.47, "0 to 1.5 eV": 0.58}, "shares_at_the_fermi_level_percent": {"Zr 4d": 43, "Os 5d": 40, "As 4p": 9, "As 4s": 2, "the rest": 7}, "states_at_the_fermi_level_per_eV_per_atom_of_its_element": {"Zr 4d": 0.9, "Os 5d": 0.84, "As 4s": 0.038, "As 4p": 0.18}}, "structure": {"cell": {"a": 6.571, "c": 3.98}, "sites": [["Zr", "3f", 0.4193, 0, 0], ["Os", "3g", 0.7552, 0, 0.5], ["As", "1a", 0, 0, 0], ["As", "2d", "1/3", "2/3", 0.5]], "relaxed_in": "r²SCAN", "starting_structure": "a calculated one from the Materials Project"}, "ground_state": {"method": "r²SCAN", "program": "our DFT code", "energy_above_hull_meV_per_atom": 171, "magnetic_order": "none"}, "notes_on_the_results": {"notes": ["Within 1.5 eV of the Fermi level the density of states, per eV and atom and averaged over about 0.1 eV, is highest (1.23) at +1.10 eV. It stays above half of that from +0.83 to +1.33 eV. Within 1.5 eV of the Fermi level it is lowest (0.17) at +0.45 eV."]}, "run_times": {"this_property": ["Our DFT code, r²SCAN single point with density of states (9 atoms, 324 k-points, 2,448-point k-mesh for the density of states): 20 s on 16 vCPUs (AMD EPYC)."]}}